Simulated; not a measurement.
{"formula": "GaAlSb2", "space_group": "R3m", "property": "point defect", "of": {"defect": "Ga on Al's site"}, "method": {"name": "r²SCAN+rVV10 supercell at one k-point, searched from several starting structures in PBEsol, corrected for its size, and set against HSE06's band edges", "program": "VASP 6.6.1, with our DFT code for the band edges and the permittivity, and pydefect 0.10.1 for the correction", "known_error": "This sort of defect wasn't checked systematically, but donors' levels deeper than 0.1 eV were 0.4 eV from measured ones on average, and anion vacancies' 0.6 eV; formation energies were 0.5 eV off for Schottky and Frenkel pairs, nearly all in halides, and a like calculation of neutral oxygen vacancies was 0.8 eV off."}, "notes": ["Charges from +2 to −2 were calculated, in a supercell of 48 atoms whose images lie 11.5 Å apart. There, at one mean-value k-point, away from Γ, VASP relaxed twelve defect structures with PBEsol, and then, with r²SCAN+rVV10, the best at each charge that the defect held. A relaxation stops, often at its first step in the second functional, once it is predicted to gain under 4 meV more in the first or 8 meV in the second, and that gain is counted. One that runs out of steps may have up to 50 meV left. The size correction (after Kumagai and Oba) uses a static permittivity of 13.6 to 13.8 by axis.", "An electron that might trap itself beside it wasn't sought. Only the nearest neighbours are listed, so longer bonds may be left out.", "The remaining notes are on the crystal's structure and ground state.", "Without spin–orbit coupling, a narrow gap in r²SCAN+rVV10 of a compound of Sb, Te, Hg or Tl can be too wide as well as too narrow.", "With spin–orbit coupling a gap in r²SCAN+rVV10 is usually too narrow, so it needn't be nearer the real one than the gap without."], "values": {"host_band_gap_eV": 1.05, "stable_charges": [0], "transition_levels": [], "formation_energy_with_fermi_level_at_valence_band_top_eV": {"0": -0.03}, "formation_energy_with_fermi_level_in_mid_gap_eV": -0.03, "growth_for_these_energies": {"favours_the_defect": "most", "chemical_potentials_from_elements_at_0_K_eV": {"Ga": 0.0, "Al": -0.06}, "in_equilibrium_with": ["solid GaSb from the Materials Project"]}}, "structure": {"cell": {"a": 4.338, "c": 21.234}, "sites": [["Ga", "3a", 0, 0, 0], ["Al", "3a", 0, 0, 0.4997], ["Sb", "3a", 0, 0, 0.1246], ["Sb", "3a", 0, 0, 0.6253]], "relaxed_in": "r²SCAN+rVV10", "starting_structure": "a calculated one from the Materials Project"}, "ground_state": {"method": "r²SCAN+rVV10", "program": "our DFT code", "energy_above_hull_meV_per_atom": 3, "magnetic_order": "none"}, "notes_on_the_results": {"notes": ["Aligned by the mean electrostatic potential, HSE06's valence-band top lies 0.17 eV below r²SCAN+rVV10's, and its conduction-band bottom 0.19 eV above r²SCAN+rVV10's, whose gap is 0.68 eV with the supercell's settings. These values leave out spin–orbit coupling, which narrows the ground state's gap by 0.21 eV. Unless it is said below, a deep level stays put while those edges move, so its depth changes by that edge's shift.", "The defect is neutral at every Fermi level, with no level in the gap.", "At a charge of 0, it has 4 Sb at 2.65 Å, where Al had 4 Sb at 2.66 Å.", "These energies put the crystal 3 meV per atom above its competing phases of other formulas, which is within the functional's error, so it is taken as level with them, which narrows the chemical potentials' range or fixes them.", "When neutral it costs about nothing, so it mixes freely with the host."]}, "run_times": {"this_property": ["Our DFT code, r²SCAN single point, 2 runs (4 atoms): 5 s (108 k-points) and 8 s (392 k-points) on 4 vCPUs (AMD EPYC).", "Our DFT code, r²SCAN single point with band energies, 4 runs (4 atoms, 196 k-points): from 6 s (bands at 4 k-points) to 12 s (bands at 98 k-points) on 4 vCPUs, summing to 32 s.", "Our DFT code, HSE06 single point with band energies (4 atoms, 108 k-points, bands at 1 k-point): 20 s on 16 vCPUs (AMD EPYC).", "Our DFT code, r²SCAN DFPT Γ-point phonons, permittivity and Born charges with their ground state (4 atoms, 392 k-points, further k-points of its own for the field's response): 2.6 min on 4 vCPUs (Intel Xeon 6975P-C).", "pydefect, finite-size charge corrections, 11 runs: 2 s each on 4 vCPUs (Intel Xeon), summing to 22 s.", "Its runs, timed or not, include those on the perfect crystal, and any on an element, but not those behind its hull of competing phases."]}}